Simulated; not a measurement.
{"film": "amorphous In–Ga–Zn oxide (In:Ga:Zn = 4:1:1)", "defect": "an oxygen vacancy", "method": "Plane-wave PAW DFT in VASP 6.6.1, with the potentials In_d, Ga_d_GW, Zn, O and H, at 450 eV, in a periodic amorphous cell of about 72 metal atoms, made self-consistent at the one k-point (¼, ¼, ¼). Each run begins with a rough one in PBEsol, which in a charged cell gives a BRMIX warning, as it starts from neutral atoms. Every run is a single point at a structure that r²SCAN relaxed in our DFT code, in a cell that a learned potential had quenched. A defect's structure is a minimum from a search about one site. It needn't be the lowest there, nor its charge the stable one. The cell has one defect for about 100 O, and a uniform background cancels any charge. Its O are matched to the perfect film's by the least movement, which also names any vacant site, and a distance from the defect is from the nearest of that site and its H. r²SCAN and LAK are meta-GGAs, and HSE06 is a screened hybrid. A quadrupole coupling, as NMR sees it, is C_Q = eQV_zz/h, where V_zz is the largest principal value in size of the electric field gradient at the nucleus, with the atoms at rest and no spin. η is that tensor's asymmetry, from 0 to 1, and near 1 the sign of C_Q means little. Q is 2.85783 for ²H, −25.58 for ¹⁷O, 772 for ¹¹⁵In, 107 for ⁷¹Ga and 122 for ⁶⁷Zn, in mb (Pyykkö, Mol. Phys. 116, 1328, 2018), the last good to 8%. The cores are frozen, so their polarisation is left out. The atoms described are any H, any hydroxyl's O, the nearest metal to any H on metal and, where electrons are trapped, the nearby metal or pair of metals whose spheres gain most s electrons in r²SCAN. Beside an H, those must also match the metals that hold the electrons in our DFT code. If that leaves no O or no metal, the most changed one is added, which is that within 4 Å whose 1s level the defect moves most, up or down. In, Ga and Zn count as bonded to O within 2.65, 2.35 and 2.5 Å, and to H within 2.45, 2.2 and 2.25, and H to O within 1.3.", "film's_making": "The film is modelled by 7 cubic, periodic and stoichiometric cells of 174 atoms, with no surface and no hydrogen of their own. A learned potential cooled each from a melt, at 10 K/ps from 1,900 to 700 K, at no pressure. 1 more of this film's cells was dropped for beginning to crystallise. r²SCAN relaxed the cells to zero pressure, though a cube keeps a shear stress of about 1 GPa, and aged them: it put a vacancy (neutral, and +2) or a proton at each O, or a hydride beside each metal atom, relaxed, undid that and relaxed again, and kept any form that was over 0.04 eV lower with no O–O or metal–metal bond. A wider search can still find lower ones. A sputtered or ALD film isn't made so, and its structure may differ.", "known_errors": "Against PySCF's r²SCAN with all electrons in 11 small molecules, the gradients at In, Ga and Zn were on average 10 to 12% too small with the usual potentials, and 2 to 4% with semicore ones, which free the next s and p shells. With either they were about 4% too small at O, and 3% too large at H. In four cells of amorphous InGaZnO₄, semicore potentials raised In's by 10%, Ga's by 9% and Zn's by 4%. No value here is corrected for that. In five defects' cells with the usual potentials, a cutoff of 600 eV or four k-points moved an element's in r²SCAN by under 1% on average. No larger cell was tried, and no second code has repeated a film.", "lab_check": "Against seven measured couplings of Zn, Ga and O in crystalline oxides and hydroxides, r²SCAN's median miss was 20%, which misses our bar of 15%, LAK's 20% and HSE06's 18%. r²SCAN's were 20 to 26% too small at three Ga, 43% at the one Zn, and up to 17% too large at three O. With semicore potentials, which we tried afterwards, its median miss was 18%. We found none at In or H, or in a film.", "series": "Quadrupole couplings: oxygen vacancies in amorphous In–Ga–Zn oxide (In:Ga:Zn = 4:1:1)", "cell": {"name": "cell 3, site 165", "atoms_with_no_defect": "In48 Ga12 Zn12 O102", "side_Å": 13.18, "film's_density_g/cm³": 6.37}, "charge": "+2", "metals_about_the_vacant_site_in_the_perfect_film": "In3Ga", "atoms_within_4_Å_of_the_defect_or_described_below,_by_their_numbers_in_this_cell,_xyz_in_Å": "the vacant site: 0.00 0.00 0.00; O 156: -1.45 -0.27 -1.08; O 82: 1.33 1.31 -0.90; Ga 53: -0.03 0.65 -1.97; In 38: -0.37 1.35 2.06; In 15: 1.89 -1.22 1.12; In 21: -1.80 -1.72 0.78; O 144: 0.13 -2.39 1.19; O 88: -1.97 0.02 1.81; Zn 65: -2.32 1.46 -0.71; O 137: 1.31 0.18 2.66; O 107: -1.38 2.55 0.65; O 130: 2.10 -1.98 -0.84; O 131: -0.92 2.30 -2.09; In 44: 0.29 3.28 -0.46; O 100: 0.40 -0.53 -3.27; O 140: 1.24 2.78 1.55; O 154: 3.36 0.27 0.84; In 12: 0.42 -3.37 -0.79; O 143: -1.65 -2.96 -0.98; Ga 57: 2.74 1.66 1.95; In 43: 3.41 1.06 -1.24; In 2: -2.12 -1.78 -2.68", "nuclei": [{"nucleus": "¹⁷O of atom 88", "is": "the most changed O within 4 Å", "neighbours_(and_how_many_O_each_metal_has)": "In at 2.03 Å (5 O), In at 2.09 Å (5 O), In at 2.19 Å (6 O)", "from_the_defect_Å": 2.68, "in_the_perfect_film": "In at 2.06 Å (6 O), In at 2.08 Å (6 O), In at 2.11 Å (6 O)", "moved_from_there_Å": 0.19, "in_the_perfect_film_in_r²SCAN": {"C_Q_MHz": 4.45, "η": 0.74}, "C_Q_MHz": {"r²SCAN": 5.29, "LAK": 4.91, "HSE06": 5.53}, "η": {"r²SCAN": 0.61, "LAK": 0.61, "HSE06": 0.62}}, {"nucleus": "¹¹⁵In of atom 38", "is": "the most changed metal within 4 Å", "neighbours": "O at 2.06, 2.09, 2.11, 2.13 and 2.21 Å; nearest metal Ga at 3.13 Å", "from_the_defect_Å": 2.48, "in_the_perfect_film": "O at 2.08, 2.13, 2.15, 2.18, 2.27 and 2.27 Å; nearest metal Ga at 3.13 Å", "moved_from_there_Å": 0.24, "in_the_perfect_film_in_r²SCAN": {"C_Q_MHz": 92, "η": 0.66}, "C_Q_MHz": {"r²SCAN": 142, "LAK": 140, "HSE06": 151}, "η": {"r²SCAN": 0.44, "LAK": 0.45, "HSE06": 0.43}}], "other_atoms_within_4_Å": {"columns": "the atom (and its neighbours), its distance from the defect in Å, C_Q in MHz in the perfect film in r²SCAN, the same here in r²SCAN, LAK and HSE06, and η here in r²SCAN", "rows": ["O 156 (In2GaZn, was In3Zn) 1.82 2.11 -2.00 -1.94 -2.08 0.89", "O 82 (In2Ga) 2.07 5.62 3.94 3.62 4.18 0.80", "Ga 53 (4 O) 2.07 -16.0 20.4 20.3 21.2 0.96", "In 15 (5 O, was 6 O) 2.51 -66 185 184 195 0.40", "In 21 (5 O, was 6 O) 2.60 245 -247 -245 -263 0.47", "O 144 (In4) 2.67 1.72 2.22 2.05 2.31 0.17", "Zn 65 (4 O) 2.82 23.4 28.8 29.3 29.4 0.60", "O 137 (In2Ga2) 2.97 -3.39 -3.38 -3.26 -3.46 0.88", "O 107 (In2Zn2) 2.97 -1.33 1.46 1.39 1.51 0.94", "O 130 (In3Zn) 3.00 2.78 2.92 2.67 3.11 0.20", "O 131 (In2GaZn) 3.24 -2.93 -2.44 -2.30 -2.56 0.96", "In 44 (6 O) 3.32 -214 -240 -240 -252 0.57", "O 100 (In2Ga) 3.33 -3.54 -3.06 -2.87 -3.20 0.57", "O 140 (In2Ga2) 3.42 3.83 3.40 3.21 3.55 0.31", "O 154 (In3Ga) 3.47 -1.92 -1.82 -1.82 1.82 0.93", "In 12 (5 O) 3.48 224 -194 -191 -205 0.99", "O 143 (In3) 3.53 3.44 3.04 2.86 3.16 0.56", "Ga 57 (5 O) 3.75 -6.3 7.6 7.6 7.9 0.59", "In 43 (5 O) 3.78 -157 -101 -99 -109 0.28", "In 2 (5 O) 3.85 -387 -373 -370 -394 0.93"]}, "run_times": ["r²SCAN ground state, with core levels and field gradients, in VASP, 2 runs (173 to 174 atoms): 516 to 561 s each on 16 vCPUs (AMD EPYC).", "LAK ground state, with core levels and field gradients, in VASP (173 atoms): 1,294 s on 16 vCPUs (Intel Xeon).", "HSE06 ground state, with core levels and field gradients, in VASP (173 atoms): 3,797 s on 16 vCPUs (AMD EPYC)."]}